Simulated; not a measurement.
{"formula": "U2Os2Zn", "space_group": "Immm", "property": "orbital make-up of the electronic states", "method": {"name": "r²SCAN, with Löwdin's projections of the states", "program": "our DFT code", "known_error": "In our tests on 61 crystals, our DFT code and VASP agreed within 0.05 eV on a centre and 1 point on a share nine times in ten, but another choice of orbitals often changes a share by 10 to 60% of itself, and typically moves a centre by 0.1 eV, or by 0.3 for an early metal's d and 0.7 for a metal's p."}, "notes": ["Our DFT code projects the states on free atoms' orbitals, made orthogonal by Löwdin's method, and our own script averages over energy, so counts and shares are approximate.", "A shell's centre is the mean energy of the middle 80% of its filled states, over all its element's atoms, and its marks are the means around their 10% and 90% points. Its count includes its share of the bonds, so a formally empty shell has one too.", "In our tests against measurement (in arXiv:1505.05245 and arXiv:2007.11150), r²SCAN put the d states of Zn and Cd 1.6 to 3.2 eV too high.", "Energies are from the Fermi level, and states are counted down to −12 eV, or −17 for U 6d and Zn 3d. A shell may have gaps between its marks, so its centre is a mean and needn't be a level. Weight in a distant band can pull a mark far out, and the centre too.", "In reality the 5f states of U are much changed by spin–orbit coupling and by correlation, which are left out, so their figures are only a rough guide.", "Densities of states are of both spins, and are converged to about 5%, except beside narrow peaks and in dips. Those at the Fermi level are averaged over about 0.1 eV, so beside a steep edge they take in its tail.", "The rest of the states lies in shells that aren't named, such as most elements' outer s, or in no orbital, as between the atoms. Most metals' empty p shells aren't projected on, so their neighbours' counts and shares take in part of that weight.", "The d shell of U is wide enough to take in part of the neighbours' states, so its weight in the filled states and at the Fermi level can be too high.", "These states are calculated without spin–orbit coupling, which would split Os 5d.", "The remaining notes are on the crystal's structure and ground state.", "A partly filled 5f shell has several states in r²SCAN, and a calculation can end in one that is up to 0.1 eV per atom above the lowest, with another gap and another ranking of the magnetic orders. In our tests, r²SCAN's volumes for metals with moments on uranium ran from 4% too small to 7% too large.", "DFT can miss strong correlation in the 5f bands of uranium, so the real states at the Fermi level may be quite different.", "r²SCAN can give a metal moments that are too large, or that the real one lacks, and can choose the wrong order."], "caution": "The crystal's structure or ground state is in some doubt; see the notes after the results.", "structure": {"cell": {"a": 4.432, "b": 5.754, "c": 7.389}, "sites": [["U", "4i", 0, 0, 0.3172], ["Os", "4g", 0, 0.2483, 0], ["Zn", "2b", 0, 0.5, 0.5]], "relaxed_in": "r²SCAN", "starting_structure": "a calculated one from the Alexandria database"}, "values": {"filled_shells": {"U 6d": {"electrons_per_atom": 3.1, "centre_eV": -2.9, "lower_mark_eV": -5.5, "upper_mark_eV": -0.6}, "U 5f": {"electrons_per_atom": 2.9, "centre_eV": -1.09, "lower_mark_eV": -3.0, "upper_mark_eV": -0.1}, "Os 5d": {"electrons_per_atom": 6.8, "centre_eV": -2.73, "lower_mark_eV": -4.5, "upper_mark_eV": -1.3}, "Zn 3d": {"electrons_per_atom": 9.9, "centre_eV": -7.42, "lower_mark_eV": -7.6, "upper_mark_eV": -7.0}}, "states_at_the_fermi_level_per_eV_per_atom": 1.34, "mean_states_per_eV_per_atom_in_ranges_from_the_fermi_level": {"−1.5 to 0 eV": 1.05, "−0.3 to 0 eV": 1.32, "0 to 0.3 eV": 1.03, "0 to 1.5 eV": 1.71}, "shares_at_the_fermi_level_percent": {"U 5f": 71, "U 6d": 13, "Os 5d": 8, "the rest": 7}, "states_at_the_fermi_level_per_eV_per_atom_of_its_element": {"U 6d": 0.45, "U 5f": 2.38, "Os 5d": 0.27, "Zn 3d": 0.021}}, "ground_state": {"method": "r²SCAN", "program": "our DFT code", "energy_above_hull_meV_per_atom": 0, "magnetic_order": "ferromagnetic"}, "notes_on_the_results": {"notes": ["Within 1.5 eV of the Fermi level the density of states, per eV and atom and averaged over about 0.1 eV, is highest (2.53) at +1.10 eV. Within 1.5 eV of the Fermi level it is lowest (0.84) at −0.70 eV.", "The remaining notes are on the crystal's structure and ground state.", "The ground state's moments on uranium are the spins alone, without the orbital moments that spin–orbit coupling brings. The real moments on uranium, and their order, may be quite different, and in many such metals they vanish."]}, "run_times": {"this_property": ["Our DFT code, r²SCAN single point with density of states (5 atoms, 10×10×10 k-mesh, 19×19×19 k-mesh for the density of states, spin-polarised): 40 s on 16 vCPUs (AMD EPYC)."]}}